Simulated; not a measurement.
{"step": "N–H + H on an anion → bare N + H₂, in a cell of charge +1", "site": "a dangling bond on N, backed by two Si", "place": "2.4 Å into the amorphous Si₃N₄ from interface 2, the N face, (000-1), of GaN under Si₃N₄", "stack": "Si₃N₄ on the polar faces of GaN", "series": ["the step X–H + H on an anion → bare X + H₂, in a cell of charge +1 (X is the site's own atom), at the dangling bonds in a stack of Si₃N₄ on the polar faces of GaN"], "model": "The clean cell has 292 atoms and is 11.5 × 11.5 Å in the plane. It repeats 12 Å of GaN and 11 Å of amorphous Si₃N₄, with no vacuum. In the plane the GaN has r²SCAN's lattice constant (a = 3.184 Å). The film is one small network of about 3.0 g/cm³, which stands in for the glass. 10% of its atoms are H, which its band edges and permittivity leave out. Interface 1 has 13 Ga–N bonds to the film. Interface 2 has seven N–Si bonds to the film, with three threefold N atoms left unbonded to it. Both faces' bonding was chosen by counting electrons, to fill every bond and to offset the crystal's polarisation. In r²SCAN the highest filled level, which lies mostly on N in the film, is 0.4 eV over the channel's valence edge. The cell has one twofold N atom, five fourfold N atoms and one fivefold Si atom. The cell is one of 48 networks that were annealed by switching bonds under a model of springs, with 21 H atoms on chosen sorts of site. The learned potential PET-MAD relaxed the lowest, and r²SCAN chose among eight for a low energy, a clean gap, a small field in the channel and a usual density. The cell was aged until 47 anneals and pushes with PET-MAD proposed nothing that r²SCAN put 0.01 eV lower. r²SCAN then relaxed its atoms and its period. A real interface has many local structures, and this is only one.", "method": "Plane-wave PAW DFT in our DFT code, with waves that fade out about a cutoff of 510 eV and end at 561, the one k-point (¼, ¼, ¼) and 0.01 eV of Gaussian smearing. A model of springs sketched routes for this step, with its possible partners and the sides from which they meet. PET-MAD and another learned potential followed those, and proposed 2 routes. The meta-GGA r²SCAN took a single point at each one's top, and relaxed the ends of each, with all atoms free in a fixed lattice. It ran a climbing-image nudged elastic band of five inner images on 1 of them. The screened hybrid HSE06 then relaxed that route's ends and band again. The values in the double range-separated hybrid HISS are single points on HSE06's structures. A charge's periodic images are removed by this study's own solution of Komsa and Pasquarello's model for layered dielectrics. A band edge is the bulk's in the same functional, lined up by the potential in its layer. Every functional's start, top and end were solved with a search for lower electronic states. This is one step at one site of one model, and another mechanism can be lower. The energies have no vibrations, tunnelling or temperature.", "known_errors": "Against 10 measured activation energies of H₂'s reaction with dangling bonds and of the H's loss, with zero-point terms, HSE06 was 0.35 eV off on average (16% of their size). That missed our marks, but beat predicting no change between like cases. The others' mean misses were: HISS 0.36 eV (17%), r²SCAN 0.39 eV (18%). At the Si and Ge of a channel, its barriers counted from H₂ in the gas were on average 0.33 eV too low (21%), and its energies to free an H atom 0.48 eV too high (18%). Some of the measured barriers count from H₂ dissolved in the oxide, which could move that first error by 0.1 eV (6%) either way. Those are all in Si, SiGe, SiC or SiO₂, and no other material's, passivant's or step's energy was checked. This stack's HSE06 barrier for holes from amorphous Si₃N₄ into GaN, at its (0001) face, is 0.10 eV (23%) over the median of 4 laboratories' measurements, which span 1.6 eV. This stack's HSE06 barrier for holes from GaN into amorphous Si₃N₄, at its (000-1) face, is 0.51 eV (11% of the latter layer's calculated gap) under the median of 2 laboratories' measurements. At the nitride's K centre (a dangling bond on Si with three N behind it), HSE06 had the neutral's spin on that Si, as measured, at 6 of 6 sites, and the measured negative U at 2 of 6 sites (with no value at 1). The mean of its two levels was 1.22 eV too low (27% of the gap). This is no independent check. In 162 cases drawn at random, a wider search from another seed found a top over 0.1 eV lower in r²SCAN for 11, by up to 1.05 eV (65% of its barrier). In 124 cases, VASP's r²SCAN barrier on the same structures differed by 0.01 eV on average (0.9%). A site alone was relaxed once from the clean stack's structure, with no search for lower forms. ", "notes": ["In HSE06 N175 doesn't end bare, but bonded to N260 too.", "HSE06's band came to another top than r²SCAN's, with an atom over 0.7 Å away. So their barriers differ by the route as well as by the functional, and the top's vibrations aren't those of HSE06's.", "In r²SCAN the top is lower with more unpaired spins than the path had, and has that state's energy, without a relaxation of its own."], "conventions": "The reaction energy is the end's less the start's. Each is this route's own local minimum, with the reactants or the products side by side, and their lowest form can lie well under it. Atoms keep their numbers in the clean stack, but for added ones and the site's own H, which follow those, and z runs across the layers. Each near atom is given in one periodic image, so a bond may cross the cell's edge. An IAO charge is an atom's charge in our DFT code's intrinsic atomic orbitals. This thin cell's gap is wider than the bulk's, so it can hold a carrier on atoms that it would leave in a thick layer.", "bonds_in_HSE06": {"broken": ["N171–H294", "N175–H293"], "formed": ["N175–N260", "H293–H294"]}, "barrier_eV": {"HSE06": 3.16, "HISS": 3.42, "r²SCAN": 3.77}, "reverse_barrier_eV": {"HSE06": 1.04, "HISS": 1.26, "r²SCAN": 1.71}, "reaction_energy_eV": {"HSE06": 2.11, "HISS": 2.16, "r²SCAN": 2.07}, "eV over the neutral dangling bond alone, H₂ in the gas and a hole at the valence edge of GaN": {"start": {"HSE06": -3.58, "HISS": -4.03, "r²SCAN": -2.8}, "top": {"HSE06": -0.42, "HISS": -0.62, "r²SCAN": 0.97}, "end": {"HSE06": -1.47, "HISS": -1.88, "r²SCAN": -0.73}}, "agreement_of_the_functionals": {"all_give_the_reaction_energy_one_sign": true}, "paths": {"HSE06": {"distance_along_it_angstrom": [0.0, 1.88, 3.43, 5.03, 6.96, 8.4, 9.42], "uncorrected_energy_eV": [0.0, 2.94, 2.94, 3.16, 2.29, 2.26, 2.12], "lengths_angstrom": {"N171–H294": [1.02, 1.02, 1.02, 1.39, 2.21, 2.55, 2.26], "N175–N260": [2.58, 2.98, 2.02, 1.52, 1.52, 1.52, 1.52], "N175–H293": [1.01, 1.21, 2.23, 2.2, 3.0, 3.05, 3.9], "N260–H294": [2.4, 2.11, 2.1, 2.28, 2.93, 4.04, 3.7], "H293–H294": [1.59, 1.93, 1.95, 0.99, 0.74, 0.74, 0.76]}}, "r²SCAN": {"distance_along_it_angstrom": [0.0, 0.88, 1.84, 2.91, 4.06, 4.91, 5.87], "uncorrected_energy_eV": [0.0, 0.27, 3.91, 2.45, 2.16, 2.24, 2.08], "lengths_angstrom": {"N171–H294": [1.02, 1.03, 2.12, 2.45, 2.58, 2.5, 2.26], "N175–N260": [2.59, 2.68, 2.57, 1.57, 1.55, 1.55, 1.55], "N175–H293": [1.01, 1.0, 1.39, 1.95, 2.57, 3.14, 3.89], "N260–H294": [2.42, 2.56, 2.89, 3.15, 3.9, 4.04, 3.71], "H293–H294": [1.6, 1.45, 0.87, 0.74, 0.75, 0.74, 0.76]}}}, "hydrogen's_vibrations_in_r²SCAN": {"moving_atoms_with_all_others_held": ["H293", "H294"], "harmonic_modes_per_cm": {"start": [630, 984, 1161, 1246, 3343, 3376], "top": ["839i", 314, 671, 945, 1190, 2284], "end": [312, 363, 674, 750, 847, 4097]}, "zero_point_energy_to_add_eV": {"barrier": {"H": -0.331, "D": -0.234}, "reverse_barrier": {"H": -0.102, "D": -0.072}, "reaction_energy": {"H": -0.229, "D": -0.162}}}, "rates": {"about": "Estimates as (kT/h) exp(−barrier/kT), with any zero-point term above, and with no entropy or tunnelling. They are for atoms that already lie as at that end, so the supply of a reactant isn't in them. A barrier under 0.15 eV has none, nor has a path with no top between its ends, or an end that is held or that lies over a dip. The isotope ratio is from the harmonic partition functions of the modes above. An error of 0.1 eV is a factor of 18 at 125 °C, and of 6 at 400 °C.", "forward at 125 °C": {"log10_per_second": {"HSE06": -22.9, "HISS": -26.2, "r²SCAN": -30.6}, "rate_over_that_with_D_for_every_moving_H": 14.2}, "forward at 400 °C": {"log10_per_second": {"HSE06": -8.0, "HISS": -10.0, "r²SCAN": -12.6}, "rate_over_that_with_D_for_every_moving_H": 4.5}, "reverse at 125 °C": {"log10_per_second": {"HSE06": 1.0, "HISS": -1.7, "r²SCAN": -7.4}, "rate_over_that_with_D_for_every_moving_H": 3.1}, "reverse at 400 °C": {"log10_per_second": {"HSE06": 6.1, "HISS": 4.5, "r²SCAN": 1.1}, "rate_over_that_with_D_for_every_moving_H": 2.3}}, "electrons_in_HSE06": {"gap of GaN, eV": 3.21, "start": {"iao_charges": {"H293": 0.27, "H294": 0.31, "N175": -1.0, "N260": -1.12}}, "top": {"iao_charges": {"H293": -0.23, "H294": 0.21, "N175": -0.73, "N260": -0.69}, "localised orbitals over the valence edge of GaN": [{"eV": 4.31, "spin": "both", "filling": 0.0, "largest_shares": {"Si207": 0.24, "N260": 0.12, "N175": 0.11, "N282": 0.07}}]}, "end": {"iao_charges": {"H293": 0.05, "H294": -0.06, "N175": -0.7, "N260": -0.66}}}, "ends_in_HSE06": {"start": [{"atom": "H293", "bonds_angstrom": {"N175": 1.011}}, {"atom": "H294", "bonds_angstrom": {"N171": 1.016}}, {"atom": "N175", "bonds_angstrom": {"H293": 1.011, "Si209": 1.811, "Si224": 1.853}, "bond_angles_degrees": [98.1, 102.6, 139.1]}, {"atom": "N260", "bonds_angstrom": {"Si207": 1.679, "Si233": 1.737, "Si230": 1.737}, "bond_angles_degrees": [113.9, 116.8, 123.5]}], "end": [{"atom": "H293", "bonds_angstrom": {"H294": 0.757}}, {"atom": "H294", "bonds_angstrom": {"H293": 0.757}}, {"atom": "N175", "bonds_angstrom": {"N260": 1.516, "Si209": 1.877, "Si224": 1.953}, "bond_angles_degrees": [105.6, 108.2, 134.4]}, {"atom": "N260", "bonds_angstrom": {"N175": 1.516, "Si233": 1.766, "Si207": 1.866, "Si230": 1.874}, "bond_angles_degrees": [89.7, 108.7, 110.6, 114.1, 116.2, 116.6]}]}, "near_atoms_in_HSE06_angstrom": {"start": {"H294": [-0.16, 0.49, -0.42], "H293": [0.1, -1.04, -0.76], "N171": [0.13, 0.97, -1.27], "H172": [-0.15, 1.97, -1.03], "H162": [-1.13, 0.43, 1.67], "N175": [0.9, -1.62, -0.52], "N260": [-1.34, -1.14, -1.73], "Si207": [-1.25, 0.37, -2.47], "Si209": [0.06, -2.74, 0.63], "Si216": [2.01, 1.1, -1.42], "H164": [2.16, -0.32, 1.71], "N173": [-3.0, -0.16, 0.25], "Si230": [-2.56, -1.57, -0.57], "Si224": [1.83, -1.69, -2.12], "N246": [-1.7, -2.91, 0.31], "N256": [3.38, 0.91, -0.34], "Ga22": [0.77, 1.01, 3.29], "Si233": [-0.68, -2.43, -2.69], "N1": [1.17, 2.72, 2.73], "N254": [1.0, -4.14, 0.28], "N255": [-0.96, -0.02, -4.12], "N245": [0.83, -2.19, -3.47], "N288": [2.79, -3.08, -1.77], "N252": [-3.74, -2.06, -1.79], "N279": [-0.33, -3.96, -1.97], "Si190": [1.34, -4.28, -1.43], "N287": [-1.87, -2.49, -3.95]}, "top, those over 0.1 Å from the start": {"H294": [0.0, 0.0, 0.0], "H293": [-0.13, -0.66, 0.73], "N171": [0.22, 0.84, -1.08], "H172": [-0.1, 1.76, -0.74], "N175": [0.41, -1.77, -1.09], "N260": [-0.95, -1.32, -1.59], "Si207": [-1.04, 0.34, -2.32], "Si209": [-0.05, -2.57, 0.63], "Si224": [1.77, -1.68, -2.33], "Si233": [-0.58, -2.61, -2.73], "N254": [0.95, -3.98, 0.3], "N255": [-0.89, -0.06, -4.02], "N245": [0.85, -2.31, -3.62], "N288": [2.75, -2.98, -1.73], "N252": [-3.56, -1.96, -1.83], "N279": [-0.36, -4.12, -2.0]}, "end, those over 0.1 Å from the start": {"H294": [0.81, 1.09, 0.65], "H293": [1.0, 1.71, 1.04], "N171": [0.23, 0.99, -1.53], "H172": [-0.14, 1.79, -1.0], "N175": [0.37, -1.62, -0.87], "N260": [-0.95, -1.31, -1.55], "Si207": [-1.07, 0.35, -2.39], "Si209": [-0.06, -2.72, 0.59], "Si224": [1.76, -1.66, -2.24], "Si233": [-0.64, -2.59, -2.72], "N245": [0.83, -2.28, -3.54], "N288": [2.74, -2.98, -1.71], "N252": [-3.57, -1.96, -1.83], "N279": [-0.35, -4.08, -1.98]}}, "in_a_second_code_eV": {"about": "r²SCAN single points on the same structures, over the start and uncorrected.", "VASP 6.6.1": {"top": 3.85, "end": 2.08}, "our DFT code": {"top": 3.83, "end": 2.08}}, "run_times": ["r²SCAN relaxation in our DFT code (292 atoms): 60 s on 16 vCPUs (AMD EPYC).", "r²SCAN single point with a search for lower states in our DFT code, 5 runs (291 to 293 atoms): 124 to 989 s each on 16 vCPUs (AMD EPYC, Intel Xeon).", "searches for saddles and their ends with a learned potential, and not DFT (293 atoms): 48 s on one shared H100.", "r²SCAN single point in our DFT code, 2 runs (293 atoms): 111 to 172 s each on 16 vCPUs (Intel Xeon, Intel Xeon 6975P-C).", "r²SCAN relaxation of a reaction's end in our DFT code, 5 runs (291 to 293 atoms): 138 to 455 s each on 16 vCPUs (AMD EPYC, AMD EPYC 9755, Intel Xeon).", "search of the reaction's routes with the learned potential PET-MAD (293 atoms): 1,210 s on 16 vCPUs (AMD EPYC).", "r²SCAN elastic band in our DFT code (293 atoms): 2,075 s on 16 vCPUs (AMD EPYC).", "HSE06 relaxation in our DFT code (292 atoms): 520 s on 16 vCPUs (AMD EPYC).", "HSE06 single point with a search for lower states in our DFT code (292 atoms): 599 s on 32 vCPUs (AMD EPYC).", "HSE06 relaxation of a reaction's end in our DFT code, 2 runs (293 atoms): 697 to 1,039 s each on 16 vCPUs (Intel Xeon).", "HSE06 elastic band in our DFT code (293 atoms): 11,323 s on 32 vCPUs (AMD EPYC 9755).", "HSE06 single point with a search for lower states in our DFT code, 3 runs (293 atoms): 39 to 45 s each on one H100.", "HSE06 relaxation of a reaction's end in our DFT code (291 atoms): 31 s on one H200.", "HSE06 single point with a search for lower states in our DFT code (291 atoms): 37 s on one H200.", "HISS single point with a search for lower states in our DFT code, 3 runs (293 atoms): 54 to 64 s each on one H100.", "HISS single point with a search for lower states in our DFT code (292 atoms): 620 s on 32 vCPUs (AMD EPYC).", "HISS single point with a search for lower states in our DFT code (291 atoms): 68 s on one H200.", "r²SCAN displacements of hydrogen in our DFT code, 3 runs (293 atoms): 550 to 1,611 s each on 16 vCPUs (Intel Xeon)."]}